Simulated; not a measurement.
{"formula": "LiUI4Cl2", "space_group": "C2", "property": "Bader charges", "method": {"name": "r²SCAN+rVV10, with Bader's analysis of the density", "program": "our DFT code", "known_error": "In our tests on over 100 crystals, our DFT code's and VASP's mean charges of an element differed by 0.01 e in the median, and by about 0.3 e at most, in perchlorates, where our DFT code's match a calculation with all the electrons."}, "notes": ["Sites are numbered by element in the order of the structure's list, and are given only where an element's atoms differ by 0.05 e or more.", "A Bader charge is not an oxidation state: in a salt it's usually smaller, and in an alloy it also counts how the atoms share the space.", "Our own script averages the atoms' charges, and gives any maximum of the density on a bond between two like atoms of a non-metal or metalloid to those atoms.", "The values leave out spin–orbit coupling.", "The remaining notes are on the crystal's structure and ground state.", "A partly filled 5f shell has several states in r²SCAN, and a calculation can end in one that is up to 0.1 eV per atom above the lowest, with another gap and another ranking of the magnetic orders.", "The ground state's moments on uranium are the spins alone, without the orbital moments that spin–orbit coupling brings. The real moments on uranium, and their order, may be quite different, or they may vanish.", "r²SCAN puts the filled 5f levels of uranium too high and the empty ones too low, so the real gap may be much wider than r²SCAN's, as it was by 1.5 to 2 eV in our tests of three dioxides.", "r²SCAN+rVV10 can choose the wrong magnetic order, or give one to a crystal that really has none."], "caution": "The crystal's structure or ground state is in some doubt; see the notes after the results.", "values": {"mean_charges_e": {"Li": 0.9, "U": 2.14, "I": -0.44, "Cl": -0.64}, "charges_of_unlike_sites_e": {"I1": -0.48, "I2": -0.4}, "mean_basin_volumes_Å3": {"Li": 4.0, "U": 19.4, "I": 49.8, "Cl": 34.0}}, "structure": {"cell": {"a": 6.728, "b": 13.09, "c": 6.842, "beta": 104.86}, "sites": [["Li", "2a", 0, 0, 0], ["U", "2b", 0, 0.1022, 0.5], ["I", "4c", 0.2507, 0.9418, 0.7494], ["I", "4c", 0.2529, 0.2556, 0.7472], ["Cl", "4c", 0.2328, 0.0966, 0.2579]], "relaxed_in": "r²SCAN+rVV10", "starting_structure": "a calculated one, made by putting other elements into a structure from the Materials Project or the Crystallography Open Database and relaxing it with the learned potential PET-OMat"}, "ground_state": {"method": "r²SCAN+rVV10", "program": "our DFT code", "energy_above_hull_meV_per_atom": 28, "magnetic_order": "antiferromagnetic"}, "notes_on_the_results": {"notes": ["The remaining notes are on the crystal's structure and ground state.", "The crystal's relaxation moved far from the starting structure."]}, "run_times": {"this_property": ["Our DFT code, r²SCAN+rVV10 single point with Bader charges (16 atoms, 80 k-points, spin-polarised): 2.1 min on 16 vCPUs (Intel Xeon)."]}}